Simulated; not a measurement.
{"formula": "PrRh3B2", "space_group": "P6/mmm", "property": "plasma frequency and Fermi velocity", "method": {"name": "r²SCAN", "program": "Our DFT code and BoltzTraP2 26.3.1", "known_error": "In our tests on 28 metals, its plasma frequencies missed the measured ones by 13% in the median and were mostly too high, most of all in the magnets Fe and FeSn, at 1.7 and 2.6 times the measured."}, "notes": ["BoltzTraP2 interpolated the bands from 209 irreducible k-points. The sums over the Fermi surface are at 300 K, without spin–orbit coupling. The plasma frequency is Drude's, unscreened. All electrons are taken to have one mean free path λ, which isn't calculated. Correlations that make electrons heavier are left out.", "The remaining notes are on the crystal's structure and ground state.", "Pr is calculated as trivalent, with its 4f electrons held in the core, so their moment and levels are left out. Its PAW file is pslibrary's, regenerated with an added f projector that was set by agreement with VASP."], "structure": {"cell": {"a": 5.483, "c": 3.119}, "sites": [["Pr", "1a", 0, 0, 0], ["Rh", "3g", 0.5, 0, 0.5], ["B", "2c", "1/3", "2/3", 0]], "relaxed_in": "r²SCAN", "starting_structure": "a measured one from the Crystallography Open Database"}, "values": {"plasma_frequency_eV": 4.83, "rms_fermi_velocity_1e5_m_per_s": 4.75, "resistivity_times_mean_free_path_1e-16_ohm_m2": 11.1, "lowest_plasma_frequency_eV": 3.25, "highest_plasma_frequency_eV": 7.0, "resistivity_times_mean_free_path_along_best_axis_1e-16_ohm_m2": 5.5, "resistivity_times_mean_free_path_along_worst_axis_1e-16_ohm_m2": 22.4}, "ground_state": {"method": "r²SCAN", "program": "our DFT code", "energy_above_hull_meV_per_atom": 18, "magnetic_order_without_4f_moments": "none"}, "notes_on_the_results": {"notes": ["The plasma frequency is 3.25 eV in the ab plane and 7.00 along c, with a root mean square of 4.83. On their own k-mesh, these sums have 0.54 states per eV and atom at the Fermi level.", "The resistivity times λ is 22.4 × 10⁻¹⁶ Ω m² in the ab plane and 5.50 along c, with a harmonic mean of 11.1."]}, "run_times": {"this_property": ["Our DFT code, r²SCAN single point with band energies, 3 runs (6 atoms, 637 k-points): from 9 s (bands at 96 k-points) to 17 s (bands at 320 k-points) on 4 vCPUs (AMD EPYC), summing to 38 s.", "BoltzTraP2, band interpolation and Boltzmann transport, 2 runs (6 atoms, 5 bands): 10 s (96 irreducible k-points) and 12 s (209 irreducible k-points) on 4 vCPUs (AMD EPYC).", "Together these used 4.0 vCPU-minutes."]}}